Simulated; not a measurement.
{"formula": "Na3Mg(CO3)(PO4)", "space_group": "P2_1/m", "property": "band gap", "method": {"name": "HSE06, without phonons or spin–orbit coupling, but for the values that name the coupling", "program": "dft"}, "notes": ["Coordinates of k are in the reciprocal axes of the conventional cell."], "caution": "The crystal's structure or ground state is in some doubt; see the notes after the results.", "values": {"band_gap_eV": 6.52, "gap_type": "direct", "valence_top_at": "Γ", "conduction_bottom_at": "Γ", "least_direct_gap_eV": 6.52, "band_gap_with_spin_orbit_eV": 6.52}, "structure": {"cell": {"a": 5.126, "b": 6.606, "c": 8.805, "beta": 90.31}, "sites": [["Na", "2e", 0.2367, 0.25, 0.0815], ["Na", "4f", 0.2517, 0.505, 0.7349], ["Mg", "2e", 0.7834, 0.25, 0.6467], ["C", "2e", 0.7313, 0.25, 0.936], ["P", "2e", 0.2939, 0.25, 0.415], ["O", "2e", 0.1503, 0.25, 0.5674], ["O", "2e", 0.5268, 0.25, 0.8499], ["O", "2e", 0.5914, 0.25, 0.4467], ["O", "2e", 0.7104, 0.25, 0.0812], ["O", "2e", 0.9576, 0.25, 0.8728], ["O", "4f", 0.2231, 0.0623, 0.3189]], "relaxed_in": "r²SCAN", "starting_structure": "a calculated one from the Materials Project"}, "ground_state": {"method": "r²SCAN", "program": "dft", "energy_above_hull_meV_per_atom": 0, "band_gap_eV": 5.35, "magnetic_order": "none"}, "notes_on_the_results": {"notes": ["The valence bands are as high at a point near k = (0.25, 0, −0.39), to within 0.01 eV.", "Spin–orbit coupling doesn't change the gap in r²SCAN on this structure, and so is taken not to change HSE06's.", "The remaining notes are on the crystal's structure and ground state.", "Learned potentials relaxed some other structures of this formula and put them higher, and DFT didn't calculate them, so one may still be lower."], "on_the_method": {"known_error": "In our tests on 19 crystals other than halides to which it gave over 6 eV, HSE06 missed the measured gap, mostly an edge of absorption, by 0.65 eV on average, and was usually too narrow."}}, "run_times": {"this_property": ["HSE06 single point with band energies (26 atoms, 24 k-points, bands at 6 k-points): 47 s on 16 vCPUs (AMD EPYC).", "r²SCAN+SOC single point with band energies (26 atoms, 36 k-points, with a search for the band edges over many further k-points): 17 s on 16 vCPUs (AMD EPYC).", "Together these used 17 vCPU-minutes.", "Of these, the runs added for a study of the band edges with spin–orbit coupling (methods run: r²SCAN+SOC) used 4.5 vCPU-minutes.", "A calculation may also rest on runs that weren't added for it."]}}